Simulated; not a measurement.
{"molecule": "Ru(allyl)Cl(CO)2", "what": "The cross section and rate for the ionisation of (allyl)dicarbonylchlororuthenium by electrons, with its polarisability, in the gas", "formula": "C5H5ClO2Ru", "ligands": {"allyl": "allyl", "CO": "carbonyl"}, "about": "Each species is calculated as one molecule in vacuum, in its lowest form found. Molecules are chosen to fill series, and some have never been made.", "series": ["The ions of Ru(allyl)(CO)2X, in the gas", "The ions of Ru(allyl)Cl(CO)ₙ, in the gas"], "method": {"structure": "The lowest form found of the neutral, a singlet, from starts that the learned potential OrbMol-v2 proposed. It was relaxed in ωB97X-D3(BJ), in PySCF.", "cross_section": "The binary-encounter-Bethe (BEB) model of Kim and Rudd (Phys. Rev. A 50, 3954), a formula with no fitted constant, on the binding and kinetic energies of Hartree–Fock orbitals from PySCF 2.15.1. Those are in def2-TZVP. The level with the largest share (59%) of the orbital that ωB97X-D3(BJ)'s ion lacks is moved to ωB97M-V's vertical ionisation energy, as is any that lies above that, and the others keep Hartree–Fock's energies, which are often too deep. The rates depend strongly on those levels, so they're rougher than the peak. It's the total over all the ions that a collision gives, but leaves out excitation followed by autoionisation. Orbitals of like energies are listed together. Atoms beyond Ne have that basis uncontracted, and SBKJC core potentials, after Huo and Kim (Chem. Phys. Lett. 319, 576). Ionisation from those cores is left out.", "on_G₀W₀'s_levels": "The same sum, on ωB97X-D3(BJ)'s orbitals in that basis, with their binding energies from PySCF's G₀W₀ (density-fitted, by analytic continuation), and with no level moved. Each estimates a band of the photoelectron spectrum, without spin–orbit coupling, though beyond about 20 eV a real band often breaks up into satellites. Levels that DFT puts deeper than 40 eV only keep DFT's energies, and are marked so. A level's make-up is Löwdin's, in the free atoms' orbitals.", "dipole_and_polarisability": "ωB97M-V without its VV10 term, in PySCF, with all electrons in x2c-TZVPPall and diffuse functions. The polarisability is the electronic part alone, from the dipole in small static fields."}, "checks_against_measurements": ["On 1 measured peak cross section of a transition metal's compound, BEB on Hartree–Fock's levels is off by 0.30 Å² (2.0%), but that is too few to judge. BEB on G₀W₀'s levels is off by 9.7%.", "The rates, and the cross sections away from the peak, aren't checked.", "On 23 measured first photoelectron bands of transition metals' compounds (mostly closed shells), G₀W₀ is off by a mean of 0.25 eV (2.6%) and at most 0.7 eV, which passes the limit of 5% that was set beforehand. Their deeper levels aren't checked.", "On 16 measured polarisabilities (of hydrides, halides, three metallocenes and OsO4), ωB97M-V is off by a mean of 0.31 Å³ (3.6%), which passes the limit of 6% that was set beforehand, as do its trends. It had no case like this one, so this counts as unchecked."], "vertical_ionisation_energy_eV": {"ωB97M-V": 8.85, "PBE0-D3(BJ)": 8.77, "r²SCAN-D4": 8.71, "B2GP-PLYP-D3(BJ)": 9.0}, "Hartree–Fock_orbitals_[binding_eV,kinetic_eV,electrons]": [[9.9, 37.8, 2, "moved to the ionisation energy"], [10.4, 37.8, 2], [10.8, 38.8, 2], [11.5, 56.8, 2], [11.6, 30.8, 2], [12.6, 47.5, 2], [13.0, 41.9, 4], [15.2, 32.6, 4], [16.9, 34.3, 2], [17.8, 51.8, 4], [18.2, 50.6, 6], [18.8, 41.2, 4], [21.5, 35.5, 2], [22.6, 67.2, 4], [25.8, 38.0, 2], [27.4, 15.2, 2], [30.3, 39.6, 2], [41.6, 77.6, 4], [61.2, 59.7, 6], [88.6, 37.2, 2], [308.1, 436.0, 10], [562.7, 794.4, 4]], "BEB_cross_section_Å²": {"10 eV": 0.185, "12 eV": 0.884, "15 eV": 2.8, "20 eV": 6.47, "30 eV": 12.7, "50 eV": 18.3, "70 eV": 19.8, "100 eV": 19.7, "200 eV": 16.1, "500 eV": 9.74, "1000 eV": 5.97}, "its_peak": {"eV": 82, "Å²": 19.9}, "BEB_rate_coefficient_for_Maxwellian_electrons_m³_per_s": {"kT = 2 eV": {"value": 5e-16, "with_the_methods'_highest_and_lowest_ionisation_energies": [4.8e-16, 5.2e-16]}, "kT = 3 eV": {"value": 3.8e-15, "with_the_methods'_highest_and_lowest_ionisation_energies": [3.7e-15, 3.9e-15]}, "kT = 5 eV": {"value": 2.4e-14, "with_the_methods'_highest_and_lowest_ionisation_energies": [2.4e-14, 2.5e-14]}, "kT = 10 eV": {"value": 1.3e-13, "with_the_methods'_highest_and_lowest_ionisation_energies": [1.3e-13, 1.3e-13]}}, "on_G₀W₀'s_levels": {"G₀W₀_levels_[binding_eV,kinetic_eV,electrons,make-up]": [[9.1, 44.9, 4, "48% Cl 3p, 36% Ru 4d"], [9.6, 55.3, 2, "63% Ru 4d"], [10.2, 40.6, 2, "31% Ru 4d, 30% Cl 3p"], [10.8, 36.3, 2, "45% Cl 3p, 25% Ru 4d"], [11.0, 45.3, 2, "46% Ru 4d, 32% Cl 3p"], [11.5, 38.5, 2, "54% Cl 3p, 32% Ru 4d"], [12.2, 33.8, 2, "63% C 2p"], [14.1, 33.5, 4, "63% C 2p, 27% H 1s"], [15.5, 37.5, 2, "61% C 2p, 20% H 1s"], [16.0, 53.4, 8, "48% O 2p, 28% C 2p"], [16.4, 49.6, 4, "50% O 2p, 36% C 2p"], [17.1, 30.3, 2, "59% C 2p, 23% H 1s"], [19.2, 60.0, 4, "36% O 2p, 23% C 2s"], [19.6, 47.7, 2, "27% C 2s, 25% C 2p"], [22.6, 39.1, 2, "48% C 2s, 24% C 2p"], [23.1, 15.5, 2, "91% Cl 3s"], [26.0, 40.4, 2, "65% C 2s"], [35.0, 78.7, 4, "57% O 2s"], [54.1, 60.1, 6, "98% Ru 4p", "DFT's"], [77.6, 37.5, 2, "94% Ru 4s", "DFT's"], [281.9, 435.4, 10, "99% C 1s", "DFT's"], [525.6, 793.7, 4, "100% O 1s", "DFT's"]], "BEB_cross_section_Å²": {"10 eV": 0.292, "12 eV": 1.51, "15 eV": 4.01, "20 eV": 8.73, "30 eV": 16.0, "50 eV": 21.9, "70 eV": 23.4, "100 eV": 23.0, "200 eV": 18.6, "500 eV": 11.1, "1000 eV": 6.78}, "its_peak": {"eV": 77, "Å²": 23.5}, "BEB_rate_coefficient_for_Maxwellian_electrons_m³_per_s": {"kT = 2 eV": 7.5e-16, "kT = 3 eV": 5.5e-15, "kT = 5 eV": 3.3e-14, "kT = 10 eV": 1.6e-13}, "agreement": "Its first level, at 8.98 eV, is 1% above ωB97M-V's vertical ionisation energy without its spin–orbit shift. Its peak is 18% above that on Hartree–Fock's levels, and its rate at kT = 3 eV is 44% above theirs."}, "in_ωB97M-V": {"dipole_moment_D": 3.51, "mean_polarisability_Å³": 17.4}, "atoms_in_ωB97X-D3(BJ)_Å": "Ru 0.000 0.000 0.000; C 1.771 -1.282 -0.849; C 2.173 -0.179 -0.115; C 1.704 0.031 1.237; H 1.590 -2.253 -0.380; H 1.923 -1.282 -1.932; H 2.572 0.682 -0.660; H 1.755 -0.799 1.951; H 1.932 1.003 1.686; Cl 0.201 1.708 -1.572; C -1.198 1.070 1.025; O -1.840 1.727 1.697; C -0.501 -1.543 0.924; O -0.821 -2.492 1.478", "run_times": ["ωB97X-D3(BJ) relaxations of a neutral species, with its vibrations, and its single points in four functionals and with spin–orbit coupling, and its ions at that structure, its Hartree–Fock orbitals and its dipole in small fields, in PySCF (14 atoms): 2,537 s on 8 vCPUs (AMD EPYC).", "ωB97X-D3(BJ) single points of a neutral and its cation, with the neutral's Hartree–Fock orbitals and G0W0 levels, in PySCF (14 atoms): 189 s on 8 vCPUs (Intel Xeon)."]}